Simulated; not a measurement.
{"formula": "RbBSe3", "space_group": "P2_1/c", "property": "electronic permittivity and Born charges", "method": {"name": "HSE06 perturbation theory, with the ions held, on the structure from r²SCAN+rVV10", "program": "dft", "known_error": "In our tests of HSE06 on 19 crystals without moments, the electronic permittivity was typically 2% from the measured one, and at worst 35% too low."}, "notes": ["The indices and the reflectance, at normal incidence, hold well below the gap and above the vibrations, and the polarisability is by Clausius and Mossotti's relation. A single permittivity is a mean over directions, and the single index and the reflectance follow from the mean electronic permittivity. The principal indices are listed lowest first, and the birefringence is their spread.", "Tensors have x along a and y in the plane of a and b, and a Born tensor is that of the atom at its site's listed position, with a row for each direction of the field. An element's sites are numbered in the structure's order.", "The structure's stability wasn't tested in HSE06.", "The remaining notes are on the crystal's structure and ground state.", "The gap in r²SCAN+rVV10 is typically 20 to 30% too narrow, by our tests."], "values": {"electronic_permittivity": 4.44, "refractive_index": 2.11, "principal_refractive_indices": [1.945, 2.02, 2.333], "birefringence": 0.387, "reflectance_below_the_gap": 0.127, "electronic_polarisability_Å3_per_formula_unit": 16.8, "electronic_permittivity_tensor": [[3.82, 0, -0.23], [0, 4.08, 0], [-0.23, 0, 5.41]], "born_charges_e": [{"site": "Rb", "mean": 1.36, "tensor": [[1.39, -0.07, -0.01], [-0.07, 1.43, 0.03], [0.01, 0.09, 1.27]]}, {"site": "B", "mean": 1.13, "tensor": [[1.01, -0.13, -0.34], [0.02, 0.8, -0.02], [-0.93, -0.03, 1.6]]}, {"site": "Se1", "mean": -1.23, "tensor": [[-1.02, -0.29, 0.33], [-0.21, -0.84, 0.07], [0.35, 0.19, -1.82]]}, {"site": "Se2", "mean": -0.63, "tensor": [[-0.56, 0.14, 0.15], [0.03, -0.85, 0.1], [0.27, -0.05, -0.48]]}, {"site": "Se3", "mean": -0.64, "tensor": [[-0.82, 0.05, -0.14], [0.15, -0.53, 0.39], [0.29, 0.41, -0.57]]}]}, "structure": {"cell": {"a": 7.211, "b": 12.312, "c": 6.169, "beta": 105.11}, "sites": [["Rb", "4e", 0.2437, 0.0764, 0.2948], ["B", "4e", 0.1982, 0.7294, 0.1789], ["Se", "4e", 0.0353, 0.6921, 0.8633], ["Se", "4e", 0.2969, 0.5872, 0.3384], ["Se", "4e", 0.4427, 0.6805, 0.6767]], "relaxed_in": "r²SCAN+rVV10", "starting_structure": "a measured one from the Crystallography Open Database"}, "ground_state": {"method": "r²SCAN+rVV10", "program": "dft", "energy_above_hull_meV_per_atom": 0, "magnetic_order": "none"}, "run_times": {"this_property": ["HSE06 single point (20 atoms, 12 k-points): 61 s on 16 vCPUs (Intel Xeon).", "HSE06 DFPT permittivity and Born charges with their ground state (20 atoms, 12 k-points, further k-points of its own for the field's response): 3.6 min on 32 vCPUs (Intel Xeon).", "Together these used 2.2 vCPU-hours."]}}